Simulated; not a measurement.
{"formula": "HfZrSb", "space_group": "P4/nmm", "property": "orbital make-up of the electronic states", "method": {"name": "r²SCAN, with Löwdin's projections of the states", "program": "our DFT code", "known_error": "In our tests on 61 crystals, our DFT code and VASP agreed within 0.05 eV on a centre and 1 point on a share nine times in ten, but another choice of orbitals often changes a share by 10 to 60% of itself, and typically moves a centre by 0.1 eV, or by 0.3 for an early metal's d and 0.7 for a metal's p."}, "notes": ["Our DFT code projects the states on free atoms' orbitals, made orthogonal by Löwdin's method, and our own script averages over energy, so counts and shares are approximate.", "A shell's centre is the mean energy of the middle 80% of its filled states, over all its element's atoms, and its marks are the means around their 10% and 90% points. Its count includes its share of the bonds, so a formally empty shell has one too.", "Energies are from the Fermi level, and states are counted down to −17 eV. A shell may have gaps between its marks, so its centre is a mean and needn't be a level. Weight in a distant band can pull a mark far out, and the centre too.", "Densities of states are of both spins, and are converged to about 5%, except beside narrow peaks and in dips. Those at the Fermi level are averaged over about 0.1 eV, so beside a steep edge they take in its tail.", "The rest of the states lies in shells that aren't named, such as most elements' outer s, or in no orbital, as between the atoms. Most metals' empty p shells aren't projected on, so their neighbours' counts and shares take in part of that weight.", "These states are calculated without spin–orbit coupling, which would split Hf 5d and Sb 5p."], "values": {"filled_shells": {"Hf 5d": {"electrons_per_atom": 3.3, "centre_eV": -1.9, "lower_mark_eV": -5.6, "upper_mark_eV": -0.4}, "Zr 4d": {"electrons_per_atom": 3.2, "centre_eV": -2.08, "lower_mark_eV": -5.7, "upper_mark_eV": -0.4}, "Sb 5s": {"electrons_per_atom": 1.4, "centre_eV": -10.56, "lower_mark_eV": -11.2, "upper_mark_eV": -8.9}, "Sb 5p": {"electrons_per_atom": 3.6, "centre_eV": -3.97, "lower_mark_eV": -5.5, "upper_mark_eV": -2.3}}, "states_at_the_fermi_level_per_eV_per_atom": 0.64, "mean_states_per_eV_per_atom_in_ranges_from_the_fermi_level": {"−1.5 to 0 eV": 0.73, "−0.3 to 0 eV": 0.66, "0 to 0.3 eV": 0.63, "0 to 1.5 eV": 0.66}, "shares_at_the_fermi_level_percent": {"Zr 4d": 49, "Hf 5d": 41, "Sb 5p": 4, "Sb 5s": 1, "the rest": 5}, "states_at_the_fermi_level_per_eV_per_atom_of_its_element": {"Hf 5d": 0.79, "Zr 4d": 0.94, "Sb 5s": 0.01, "Sb 5p": 0.08}}, "structure": {"origin_choice": 2, "cell": {"a": 4.079, "c": 8.041}, "sites": [["Hf", "2a", 0.75, 0.25, 0], ["Zr", "2c", 0.25, 0.25, 0.3636], ["Sb", "2c", 0.25, 0.25, 0.7301]], "relaxed_in": "r²SCAN", "starting_structure": "a calculated one from the Alexandria database"}, "ground_state": {"method": "r²SCAN", "program": "our DFT code", "energy_above_hull_meV_per_atom": 15, "magnetic_order": "none"}, "notes_on_the_results": {"notes": ["Within 1.5 eV of the Fermi level the density of states, per eV and atom and averaged over about 0.1 eV, is highest (1.17) at the lower end of that range. Within 1.5 eV of the Fermi level it is lowest (0.49) at +0.75 eV.", "The remaining notes are on the crystal's structure and ground state.", "Another structure of this formula, one from Alexandria in space group Pnma, lies 11 meV per atom below the crystal."]}, "run_times": {"this_property": ["Our DFT code, r²SCAN single point with density of states (6 atoms, 405 k-points, 2,048-point k-mesh for the density of states): 52 s on 4 vCPUs (Intel Xeon)."]}}